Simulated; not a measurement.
{"formula": "ZrGeCl6", "space_group": "C2/m", "property": "electric field gradients and quadrupole couplings", "method": {"name": "r²SCAN+rVV10", "program": "dft", "known_error": "In our tests on 74 crystals, 83 quadrupole couplings of various elements lay typically 10% from the measured ones, and within 25% four times in five, though small ones can be far off."}, "notes": ["The gradients are for atoms at rest. Vzz is the tensor's principal value of largest size. A coupling is the size of eQVzz/h, for the isotope's tabulated quadrupole moment Q (Stone, IAEA, INDC(NDS)-0833, 2021). A site's number counts its element's sites in the structure's order.", "The remaining notes are on the crystal's structure and ground state.", "The gap of a halide in r²SCAN+rVV10 is typically 25 to 35% too narrow, by our tests."], "structure": {"cell": {"a": 6.373, "b": 10.812, "c": 6.348, "beta": 107.06}, "sites": [["Zr", "2a", 0, 0, 0], ["Ge", "2d", 0, 0.5, 0.5], ["Cl", "4i", 0.246, 0, 0.7646], ["Cl", "8j", 0.2329, 0.1589, 0.2405]], "relaxed_in": "r²SCAN+rVV10", "starting_structure": "a calculated one from the Alexandria database"}, "values": {"sites": {"Zr": {"Vzz_1e21_V_per_m2": -2.22, "asymmetry": 0.36, "isotope": "91Zr", "quadrupole_coupling_size_MHz": 9.46, "highest_NQR_line_MHz": 2.77}, "Ge": {"Vzz_1e21_V_per_m2": 4.03, "asymmetry": 0.3, "isotope": "73Ge", "quadrupole_coupling_size_MHz": 19.1, "highest_NQR_line_MHz": 3.16}, "Cl1": {"Vzz_1e21_V_per_m2": 12.5, "asymmetry": 0.02, "Vzz_axis": "along its bonds to Ge and Zr", "isotope": "35Cl", "quadrupole_coupling_size_MHz": 24.7, "highest_NQR_line_MHz": 12.4}, "Cl2": {"Vzz_1e21_V_per_m2": -7.85, "asymmetry": 0.61, "Vzz_axis": "at 89° to its shortest bond (to Zr)", "isotope": "35Cl", "quadrupole_coupling_size_MHz": 15.5, "highest_NQR_line_MHz": 8.22}}}, "ground_state": {"method": "r²SCAN+rVV10", "program": "dft", "energy_above_hull_meV_per_atom": 35, "magnetic_order": "none"}, "notes_on_the_results": {"notes": ["By Löwdin's projections, Cl1's p orbital along the axis of Vzz holds 1.65 electrons, and the two across it 1.88 each on average; Cl2's p orbital along the axis of Vzz holds 1.88 electrons, and the two across it 1.74 each on average. These counts move charge from anions to cations, so they compare only between sites with like neighbours, and to about 0.03 electron. In our tests such counts followed large changes of a gradient, but not always those of about 10%."]}, "run_times": {"this_property": ["r²SCAN+rVV10 single point with electric field gradients (8 atoms, 192 k-points): 28 s on 4 vCPUs (Intel Xeon).", "r²SCAN+rVV10 single point (8 atoms, 192 k-points): 30 s on 4 vCPUs (Intel Xeon).", "Together these used 3.9 vCPU-minutes."]}}